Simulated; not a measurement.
{"material": "amorphous Ti₇₀Si₃₀ oxide", "family": "optical oxide films and glasses", "design": {"base": "Ti", "second": "Si", "second_percent": 30, "third": null, "third_percent": 0, "fourth": null, "fourth_percent": 0}, "nominal_atomic_percent": {"O": 66.67, "Si": 10.0, "Ti": 23.33}, "method": "One cell of this glass, which learned potentials quenched from the melt and DFT then relaxed. One cell's values scatter about the glass's. Springs kept the hot anions from pairing. So fast a quench leaves more disorder than a real glass has, and the composition may really crystallise or unmix. VASP then calculated the cells in r²SCAN+rVV10 at one k-point, without spin. A cell counts as relaxed if no force is over 0.15 eV/Å. A learned potential proposes how the ions follow a strain or a field, and directions in which it slides are pinned. That can leave one cell's modulus a fifth too high. The moduli are Voigt's averages, an upper bound. Neighbours are counted within 1.32 times the cation's usual distance to its three nearest anions, and their means are over the cations. The mean bond length averages each kind of bond's median. The formation energy is from the elements' crystals and molecules, whose runs had their own cutoff and k-meshes, with no correction. The electrons' responses are plain r²SCAN's. The spectrum is of independent electrons on a finer mesh, with the empty bands raised by HSE06's shift. Tauc's line is fitted where α is 30,000 to 200,000 per cm, and no gap is given where it ends well below the cells' lowest transitions. The index is at 633 nm, from ε∞ in a finite field, with that spectrum's dispersion.", "check_against_measurements": {"summary": "Against measurements on dense films and bulk glasses of oxides and oxynitrides, this method's mean error, and its root-mean-square error in a change, were: density 1% low and 5% (45 cases); Young's modulus 18% low and 21% (29 cases); index 1% high and 3% (34 cases); dielectric constant κ 3% low and 37% (76 cases); Tauc gap 13% low and 23% (31 cases, and 1 with no value). Over amorphous materials of all sorts, they were 1% high and 2% for 50 bond lengths, and 1% high and 13% for 53 coordination numbers. No formation energy or thermal conductivity was compared.", "properties": {"density": {"bar": "met", "least_change_taken_as_resolved": "12%"}, "Young's modulus": {"bar": "missed, with an error in a change of 21% (23% among films), against a bar of 11% and 64% for predicting no change", "least_change_taken_as_resolved": "26%"}, "refractive index": {"bar": "missed, with an error in a change of 4.1% among films, against a bar of 3.5% and 19% for predicting no change", "least_change_taken_as_resolved": "7%"}, "dielectric constant κ": {"bar": "missed, with an error in a change of 37% (45% among films), against a bar of 15% and 90% for predicting no change", "least_change_taken_as_resolved": "57%"}, "Tauc gap": {"bar": "missed, with an error in a change of 23%, against a bar of 9% and 39% for predicting no change", "least_change_taken_as_resolved": "26%"}, "mean bond length": {"bar": "missed, with an error in a change of 2.7% among films, against a bar of 2% and 22% for predicting no change", "least_change_taken_as_resolved": "4%"}, "mean coordination number": {"bar": "missed, with an error in a change of 13% (15% among films), against a bar of 10% and 69% for predicting no change", "least_change_taken_as_resolved": "17%"}}}, "atoms_in_the_cell": {"O": 66, "Si": 10, "Ti": 23}, "density_g_per_cm3": 3.303, "youngs_modulus_gpa": 87.638, "mean_coordination": 4.758, "mean_bond_length_angstrom": 1.838, "formation_energy_ev_per_atom": -3.155, "bulk_modulus_gpa": 66.339, "shear_modulus_gpa": 34.238, "failures": [], "structure_from_the_learned_potential": {"cubic_cell_side_angstrom": 10.686, "positions_angstrom": {"O": [[9.659, 5.902, 1.842], [5.946, 10.506, 3.828], [7.94, 10.588, 9.221], [2.456, 3.2, 8.688], [5.15, 8.066, 4.485], [5.952, 2.288, 8.235], [1.428, 2.247, 0.321], [0.704, 8.139, 0.758], [4.319, 3.904, 6.821], [3.703, 4.335, 2.487], [10.47, 4.224, 10.296], [9.341, 5.828, 7.161], [7.773, 0.341, 1.39], [4.549, 9.13, 2.162], [7.676, 1.628, 4.299], [5.213, 7.699, 7.182], [0.958, 3.66, 2.906], [5.584, 4.32, 10.621], [7.684, 8.356, 8.249], [8.787, 1.223, 7.382], [6.078, 9.145, 10.607], [4.527, 1.783, 10.456], [2.23, 6.563, 3.329], [10.577, 5.59, 4.739], [9.339, 3.106, 1.706], [5.199, 6.514, 2.072], [0.695, 1.469, 7.66], [1.038, 9.687, 3.999], [8.368, 3.602, 8.451], [10.668, 6.663, 9.157], [2.668, 0.37, 9.338], [0.934, 7.291, 6.319], [1.619, 5.507, 0.793], [7.259, 10.286, 6.13], [7.834, 7.153, 3.321], [3.631, 1.404, 6.986], [1.781, 1.408, 4.838], [10.028, 2.758, 5.598], [8.486, 9.902, 3.847], [9.716, 1.794, 9.943], [9.174, 8.374, 6.103], [4.82, 2.74, 4.317], [10.137, 8.272, 2.93], [5.17, 10.118, 8.337], [10.137, 0.058, 5.745], [5.605, 6.881, 9.863], [10.356, 9.382, 8.128], [1.684, 4.346, 5.908], [0.12, 4.005, 7.946], [9.939, 10.22, 0.577], [6.874, 3.508, 6.106], [2.073, 10.345, 1.296], [3.301, 7.31, 0.481], [7.226, 2.287, 10.64], [10.636, 0.947, 2.472], [7.055, 4.503, 3.327], [3.354, 6.537, 5.761], [2.023, 8.409, 8.959], [8.353, 8.053, 0.926], [5.853, 5.88, 5.257], [7.923, 5.634, 9.981], [6.136, 5.023, 8.158], [5.6, 2.576, 1.946], [3.522, 10.142, 4.432], [2.02, 9.913, 6.52], [3.108, 1.802, 2.383]], "Si": [[2.073, 10.468, 4.999], [9.005, 7.334, 2.205], [4.759, 9.452, 3.72], [10.161, 1.458, 6.547], [6.343, 5.437, 9.695], [5.752, 2.75, 0.345], [7.331, 0.076, 4.58], [5.848, 3.68, 7.335], [4.855, 7.055, 5.771], [4.265, 2.875, 2.813]], "Ti": [[6.382, 6.149, 3.531], [10.276, 7.473, 7.414], [6.637, 3.087, 4.391], [8.058, 1.963, 9.004], [7.904, 9.699, 0.216], [9.913, 9.221, 4.654], [8.505, 9.9, 7.441], [1.73, 6.093, 5.062], [2.734, 1.081, 0.41], [10.389, 4.479, 6.099], [9.384, 5.092, 8.987], [3.036, 5.916, 1.894], [1.311, 1.98, 3.115], [5.963, 8.441, 8.655], [2.77, 3.047, 6.925], [0.452, 9.676, 1.812], [0.689, 2.818, 9.216], [9.274, 1.403, 1.091], [4.45, 1.005, 8.52], [10.575, 4.43, 1.478], [4.975, 7.906, 0.874], [1.464, 7.161, 10.282], [1.482, 9.944, 8.23]]}}, "structure_relaxed_by_dft": {"cubic_cell_side_angstrom": 10.701, "positions_angstrom": {"O": [[9.646, 5.931, 1.816], [5.884, 10.584, 3.976], [7.919, 10.623, 9.251], [2.489, 3.147, 8.831], [5.142, 8.095, 4.519], [6.01, 2.319, 8.254], [1.434, 2.189, 0.404], [0.728, 8.214, 0.717], [4.339, 3.993, 6.954], [3.704, 4.351, 2.477], [10.537, 4.203, 10.338], [9.447, 5.821, 7.185], [7.683, 0.308, 1.417], [4.675, 9.164, 2.165], [7.709, 1.623, 4.346], [5.175, 7.69, 7.214], [0.972, 3.624, 2.848], [5.666, 4.309, 10.615], [7.664, 8.37, 8.295], [8.848, 1.194, 7.425], [5.998, 9.21, 10.556], [4.6, 1.766, 10.463], [2.227, 6.591, 3.293], [10.615, 5.534, 4.716], [9.333, 3.118, 1.694], [5.197, 6.519, 2.082], [0.715, 1.41, 7.697], [0.955, 9.621, 3.965], [8.451, 3.604, 8.453], [0.034, 6.672, 9.164], [2.705, 0.361, 9.367], [0.946, 7.338, 6.251], [1.651, 5.575, 0.762], [7.289, 10.309, 6.202], [7.836, 7.117, 3.399], [3.6, 1.496, 7.012], [1.695, 1.351, 4.646], [10.074, 2.748, 5.659], [8.415, 9.868, 3.88], [9.738, 1.787, 9.971], [9.185, 8.371, 6.154], [4.829, 2.781, 4.327], [10.059, 8.304, 2.867], [5.173, 10.176, 8.285], [10.143, 0.035, 5.725], [5.69, 6.887, 9.907], [10.379, 9.406, 8.131], [1.716, 4.389, 5.954], [0.203, 3.961, 7.992], [9.823, 10.189, 0.557], [6.88, 3.53, 6.109], [2.015, 10.434, 1.386], [3.335, 7.379, 0.474], [7.31, 2.274, 10.674], [10.534, 0.907, 2.42], [7.049, 4.496, 3.319], [3.344, 6.536, 5.739], [2.031, 8.442, 8.908], [8.156, 8.025, 0.974], [5.838, 5.882, 5.276], [8.024, 5.627, 10.008], [6.261, 5.061, 8.173], [5.647, 2.608, 1.951], [3.434, 10.097, 4.329], [1.989, 9.975, 6.468], [3.186, 1.807, 2.336]], "Si": [[2.004, 10.456, 4.915], [8.925, 7.323, 2.205], [4.762, 9.476, 3.738], [10.21, 1.418, 6.56], [6.435, 5.45, 9.723], [5.82, 2.74, 0.348], [7.32, 0.081, 4.643], [5.893, 3.729, 7.364], [4.845, 7.067, 5.784], [4.297, 2.897, 2.808]], "Ti": [[6.362, 6.127, 3.546], [10.348, 7.491, 7.401], [6.652, 3.084, 4.399], [8.04, 1.984, 8.955], [7.854, 9.711, 0.222], [9.87, 9.203, 4.657], [8.524, 9.897, 7.502], [1.733, 6.106, 5.018], [2.784, 1.048, 0.428], [10.464, 4.463, 6.129], [9.487, 5.106, 9.02], [3.069, 5.946, 1.873], [1.306, 1.914, 2.913], [5.938, 8.471, 8.66], [2.779, 3.152, 7.068], [0.359, 9.691, 1.813], [0.675, 2.761, 9.303], [9.175, 1.401, 1.058], [4.454, 1.038, 8.529], [10.561, 4.429, 1.506], [5.028, 7.932, 0.869], [1.51, 7.208, 10.288], [1.499, 9.994, 8.198]]}}, "run_times": ["melt and quench on the learned potential PET-MAD-S 1.6 (with VASP's single points, to correct its pressure), 6 runs (99 to 102 atoms): 4,662 to 12,256 s each on 4 vCPUs (AMD EPYC, Intel Xeon).", "r²SCAN+rVV10 relaxation in VASP, 6 runs (99 to 102 atoms): 887 to 6,123 s each on 16 vCPUs (AMD EPYC, Intel Xeon).", "r²SCAN response to a field in VASP, 3 runs (99 to 102 atoms): 1,934 to 2,426 s each on 16 vCPUs (AMD EPYC).", "r²SCAN+rVV10 force constants in VASP, 3 runs (99 to 102 atoms): 793 to 895 s each on 16 vCPUs (AMD EPYC).", "r²SCAN+rVV10 elastic constants in VASP, 5 runs (99 to 102 atoms): 1,428 to 3,870 s each on 16 vCPUs (AMD EPYC).", "HSE06 levels in VASP, 3 runs (99 to 102 atoms): 264 to 302 s each on 16 vCPUs (AMD EPYC).", "r²SCAN optical spectrum in VASP, 3 runs (99 to 102 atoms): 845 to 1,176 s each on 16 vCPUs (AMD EPYC)."]}